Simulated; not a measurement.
{"formula": "BaLaPuO6", "space_group": "P-31c", "property": "electric field gradients and quadrupole couplings", "method": {"name": "r²SCAN+U (U = 1 eV on Pu)", "program": "dft", "known_error": "In our tests on 74 crystals, none a known magnet or with a U, 83 quadrupole couplings lay typically 10% from the measured ones, but small ones can be far off, and in four salts with nearly degenerate d orbitals Fe's Mössbauer splittings were mostly 1.6 to 3 times too large."}, "notes": ["The gradients are for atoms at rest. Vzz is the tensor's principal value of largest size. A coupling is the size of eQVzz/h, for the isotope's tabulated quadrupole moment Q (Stone, IAEA, INDC(NDS)-0833, 2021).", "Spin–orbit coupling is left out, which can move the gradients at and beside Pu. In our tests it moved some heavy elements' by next to nothing, and Bi's in Bi₂Se₃ by over half.", "The gradients are those of the magnetic state, whose order, uneven filling of the orbitals or slight distortion can give a site a gradient or an asymmetry that the structure's symmetry forbids. Where it makes a site's atoms differ, the largest is given. An NQR line leaves out the hyperfine field of that order, which would split it.", "The remaining notes are on the crystal's structure and ground state.", "With spin–orbit coupling a gap in r²SCAN+U is usually too narrow, so it needn't be nearer the real one than the gap without.", "r²SCAN+U can choose the wrong magnetic order, or give one to a crystal that really has none."], "caution": "The crystal's structure or ground state is in some doubt; see the notes after the results.", "values": {"sites": {"Ba": {"Vzz_1e21_V_per_m2": 3.97, "asymmetry": 0.0, "isotope": "137Ba", "quadrupole_coupling_size_MHz": 22.6, "highest_NQR_line_MHz": 11.3}, "La": {"Vzz_1e21_V_per_m2": 19.2, "asymmetry": 0.0, "Vzz_axis": "along c", "isotope": "139La", "quadrupole_coupling_size_MHz": 95.7, "highest_NQR_line_MHz": 20.5}, "Pu": {"Vzz_1e21_V_per_m2": null}, "O": {"Vzz_1e21_V_per_m2": 4.74, "asymmetry": 0.07, "isotope": "17O", "quadrupole_coupling_size_MHz": 2.94, "highest_NQR_line_MHz": 0.88}}}, "structure": {"cell": {"a": 6.09, "c": 10.26}, "sites": [["Ba", "2b", 0, 0, 0], ["La", "2c", "1/3", "2/3", 0.25], ["Pu", "2d", "2/3", "1/3", 0.25], ["O", "12i", 0.0493, 0.3975, 0.6446]], "relaxed_in": "r²SCAN+U (U = 1 eV on Pu)", "starting_structure": "a calculated one from the Alexandria database"}, "ground_state": {"method": "r²SCAN+U", "program": "dft", "energy_above_hull_meV_per_atom": 105, "magnetic_order": "ferromagnetic", "kind_of_order_is_decided_in_this_method": false}, "notes_on_the_results": {"notes": ["In 10²¹ V/m², Vzz comes out as +26.0 (asymmetry 0.00) at Pu. That isn't given as a value, since the f shell may be partly filled, and this calculation can't be relied on for which of its orbitals are filled.", "The remaining notes are on the crystal's structure and ground state.", "The ground state's moments on plutonium are the spins alone, without the orbital moments that spin–orbit coupling brings. The real moments on plutonium, and their order, may be quite different, or they may vanish.", "The magnetic order is undecided, since the lowest states are too close to rank with confidence.", "The electrons with a U may settle in several states, and this is the lowest that a search found in this cell."]}, "run_times": {"this_property": ["r²SCAN+U single point with electric field gradients (18 atoms, 144 k-points, spin-polarised): 48 s on 16 vCPUs (Intel Xeon)."]}}